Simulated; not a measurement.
{"formula": "Cr(O2)F2", "space_group": "P-1", "property": "a calculation that gave no result", "of": {"calculation": "magnetocrystalline anisotropy", "settings": {"functional": "r2SCAN", "self-consistent": false}}, "method": {"name": "magnetocrystalline anisotropy, for the crystal as relaxed in r²SCAN+rVV10", "program": "dft"}, "notes": ["The remaining notes are on the crystal's structure and ground state.", "Without a U, the gap in r²SCAN+rVV10 of a compound with moments on an open d shell can be several times too narrow.", "r²SCAN+rVV10 can choose the wrong magnetic order, or give one to a crystal that really has none."], "caution": "The crystal's structure or ground state is in some doubt; see the notes after the results.", "structure": {"cell": {"a": 2.996, "b": 3.613, "c": 7.364, "alpha": 102.65, "beta": 90.9, "gamma": 114.25}, "sites": [["Cr", "1a", 0, 0, 0], ["O", "2i", 0.0399, 0.0993, 0.4414], ["F", "2i", 0.3216, 0.651, 0.8723]], "relaxed_in": "r²SCAN+rVV10", "starting_structure": "a calculated one from the Alexandria database"}, "ground_state": {"method": "r²SCAN+rVV10", "program": "dft", "energy_above_hull_meV_per_atom": 545, "magnetic_order": "antiferromagnetic"}, "notes_on_the_results": {"notes": ["The anisotropy is not settled, since second variation comes out unstable, and self-consistent runs alone aren't made for an order of so low a symmetry. The finest k-mesh has 120 points, with a smearing of 0.05 eV. An unstable response may be the method's fault, or the calculated collinear order may be no minimum.", "The remaining notes are on the crystal's structure and ground state.", "Another structure of this formula, a measured one (COD 4339750) in space group P2_1/c, lies 430 meV per atom below the crystal."]}, "run_times": {"this_calculation": ["r²SCAN single point with force-theorem magnetic anisotropy, stopped by an error, 3 runs (10 atoms, 120 k-points, spin-polarised): 35 to 55 s each on 16 vCPUs (AMD EPYC), summing to 2.1 min.", "r²SCAN single point (10 atoms, 120 k-points, spin-polarised): 14 s on 16 vCPUs (AMD EPYC).", "pymatgen, Ewald sums of magnetic dipoles: 1 s on 4 vCPUs (AMD EPYC).", "Together these used 38 vCPU-minutes."]}}